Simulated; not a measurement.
{"formula": "La3Ni7Rh2", "space_group": "R-3m", "property": "electric field gradients and quadrupole couplings", "method": {"name": "r²SCAN", "program": "our DFT code", "known_error": "In our tests on 74 crystals, none a known magnet or with a U, 83 quadrupole couplings lay typically 10% from the measured ones, but small ones can be far off, and in four salts with nearly degenerate d orbitals Fe's Mössbauer splittings were mostly 1.6 to 3 times too large."}, "notes": ["The gradients are for atoms at rest. Vzz is the tensor's principal value of largest size. A coupling is the size of eQVzz/h, for the isotope's tabulated quadrupole moment Q (Stone, IAEA, INDC(NDS)-0833, 2021). A site's number counts its element's sites in the structure's order.", "The gradients are those of the magnetic state, whose order, uneven filling of the orbitals or slight distortion can give a site a gradient or an asymmetry that the structure's symmetry forbids. Where it makes a site's atoms differ, the largest is given. An NQR line leaves out the hyperfine field of that order, which would split it."], "caution": "Some of these results are doubtful; see the notes after them.", "structure": {"cell": {"a": 5.064, "c": 25.5}, "sites": [["La", "3a", 0, 0, 0], ["La", "6c", 0, 0, 0.1382], ["Ni", "3b", 0, 0, 0.5], ["Ni", "18h", 0.1651, 0.8349, 0.4167], ["Rh", "6c", 0, 0, 0.3305]], "relaxed_in": "r²SCAN", "starting_structure": "a calculated one from the Open Quantum Materials Database"}, "values": {"sites": {"La1": {"Vzz_1e21_V_per_m2": 9.34, "asymmetry": 0.0, "Vzz_axis": "along c", "isotope": "139La", "quadrupole_coupling_size_MHz": 46.5, "highest_NQR_line_MHz": 9.97}, "La2": {"Vzz_1e21_V_per_m2": -0.79, "asymmetry": 0.0, "Vzz_axis": "along c", "isotope": "139La", "quadrupole_coupling_size_MHz": 3.93, "highest_NQR_line_MHz": 0.841}, "Ni1": {"Vzz_1e21_V_per_m2": -4.6, "asymmetry": 0.0, "isotope": "61Ni", "quadrupole_coupling_size_MHz": 18.0, "highest_NQR_line_MHz": 9.01}, "Ni2": {"Vzz_1e21_V_per_m2": 2.99, "asymmetry": 0.79, "isotope": "61Ni", "quadrupole_coupling_size_MHz": 11.7, "highest_NQR_line_MHz": 6.44}, "Rh": {"Vzz_1e21_V_per_m2": -4.98, "asymmetry": 0.0}}}, "ground_state": {"method": "r²SCAN", "program": "our DFT code", "energy_above_hull_meV_per_atom": 98, "magnetic_order": "ferromagnetic", "kind_of_order_is_decided_in_this_method": false}, "notes_on_the_results": {"notes": ["The gradient at Ni1 and Ni2 is less sure than the known error says. In our repeats of gradients over 0.3 × 10²¹ V/m² that passed our other checks, our DFT code's and VASP's sizes differed by over a quarter at 17 of 48 sites of Ni and 12 of 44 of Ir, against 4% of all others.", "At Ni1, Ni2 and Rh, a coarser mesh of k-points may change the gradient by up to a quarter, or by 0.04 × 10²¹ V/m² where it is small.", "The remaining notes are on the crystal's structure and ground state.", "The magnetic order is undecided, since the lowest states are too close to rank with confidence. DFT often gives a metal weak moments that the real one lacks, so this one's may not be real.", "The ground state leaves out spin–orbit coupling, which is strong on Rh, and can change or remove the moments, and with them the order and any gap."]}, "run_times": {"this_property": ["Our DFT code, r²SCAN single point with electric field gradients, 2 runs (12 atoms, spin-polarised): 50 s (1,323 k-points) and 56 s (500 k-points) on 16 vCPUs."]}}